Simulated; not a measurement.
{"formula": "La2Y3", "space_group": "R-3m", "property": "magnetic moments under pressure", "method": {"name": "r²SCAN, from cells of slightly less and more volume with the shape and atoms relaxed, at 0 K", "program": "dft", "known_error": "In our tests of r²SCAN on three strongly magnetic metals, the net moment's fall with pressure was within 12% of the measured one in two of them, but three times too small in YFe₂, and in 29 crystals whose d ln m/d ln V was 1 or more, another meta-GGA found no magnetic order in half, and typically differed by a factor of two in the rest."}, "notes": ["The remaining notes are on the crystal's structure and ground state.", "r²SCAN can give a metal moments that are too large, or that the real one lacks, and can choose the wrong order."], "caution": "The crystal's structure or ground state is in some doubt; see the notes after the results.", "structure": {"cell": {"a": 3.69, "c": 44.664}, "sites": [["La", "6c", 0, 0, 0.4006], ["Y", "3a", 0, 0, 0], ["Y", "6c", 0, 0, 0.1991]], "relaxed_in": "r²SCAN", "starting_structure": "a calculated one from the Alexandria database"}, "values": {"log_moment_slope_with_log_volume": 1.48, "hydrostatic_bulk_modulus_GPa": 31.6}, "ground_state": {"method": "r²SCAN", "program": "dft", "energy_above_hull_meV_per_atom": 27, "magnetic_order": "ferromagnetic", "kind_of_order_is_decided_in_this_method": false}, "notes_on_the_results": {"notes": ["With 2% less and more volume (steps of 0.02 in ln V), and the shape and atoms relaxed, in the same magnetic order, the pressure changes by +0.65 and −0.61 GPa, which is a bulk modulus of 31.6 GPa. Each 1% of volume changes a by 0.32% and c by 0.36%.", "The integral of the spin density's size, which is 0.66 μB per atom, changes by −3.07% when squeezed and by +2.83% when stretched, so d ln m/d ln V is 1.48. The net moment changes by −0.014 and +0.016 μB per formula unit.", "The remaining notes are on the crystal's structure and ground state.", "The magnetic order is undecided, since a rougher run with opposed spins, which are slight within the atomic spheres, ended near or below parallel spins and wasn't followed up."]}, "run_times": {"this_property": ["r²SCAN relaxation in a fixed cell, 5 runs (5 atoms, 675 k-points, spin-polarised): from 18 s (1 step) to 50 s (3 steps) on 16 vCPUs (Intel Xeon), summing to 3.1 min."]}}